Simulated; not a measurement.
{"formula": "Rb3MgBr5", "space_group": "I4/mcm", "property": "Bader charges", "method": {"name": "r²SCAN+rVV10, with Bader's analysis of the density", "program": "our DFT code", "known_error": "In our tests on over 100 crystals, our DFT code's and VASP's mean charges of an element differed by 0.01 e in the median, and by about 0.3 e at most, in perchlorates, where our DFT code's match a calculation with all the electrons."}, "notes": ["A Bader charge is not an oxidation state: in a salt it's usually smaller, and in an alloy it also counts how the atoms share the space.", "Our own script averages the atoms' charges, and gives any maximum of the density on a bond between two like atoms of a non-metal or metalloid to those atoms.", "The remaining notes are on the crystal's structure and ground state.", "The gap of a halide in r²SCAN+rVV10 is typically 25 to 35% too narrow, by our tests."], "structure": {"cell": {"a": 9.033, "c": 15.218}, "sites": [["Rb", "4a", 0, 0, 0.25], ["Rb", "8h", 0.1553, 0.6553, 0], ["Mg", "4b", 0, 0.5, 0.25], ["Br", "4c", 0, 0, 0], ["Br", "16l", 0.1526, 0.6526, 0.3498]], "relaxed_in": "r²SCAN+rVV10", "starting_structure": "a calculated one from the Alexandria database"}, "values": {"mean_charges_e": {"Rb": 0.85, "Mg": 1.69, "Br": -0.85}, "mean_basin_volumes_Å3": {"Rb": 28.5, "Mg": 6.2, "Br": 43.7}}, "ground_state": {"method": "r²SCAN+rVV10", "program": "our DFT code", "energy_above_hull_meV_per_atom": 10, "magnetic_order": "none"}, "run_times": {"this_property": ["Our DFT code, r²SCAN+rVV10 single point with Bader charges (18 atoms, 75 k-points): 26 s on 4 vCPUs (AMD EPYC)."]}}